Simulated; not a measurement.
{"material": "ReO₃ on AlN(10-10)", "family": "contacts to nitride semiconductors", "design": {"semiconductor": "AlN", "face": "(10-10)", "contact": "ReO3"}, "name": "ReO₃ on AlN(10-10)", "semiconductor": "AlN", "semiconductor_face": "(10-10)", "contact": "ReO3", "contact_structure": "relaxed from COD 1010031", "contact_space_group": "Pm-3m", "spin": "none, so any magnetic order is left out", "terminating_element": null, "segregated_element": null, "method": "Periodic cells of alternating semiconductor and contact, each with two interfaces and its own orientation of the contact, which takes the strain. The learned potential PET-MAD chose each cell's endings and arrangement. Our DFT code then relaxed all but the semiconductor's middle in r²SCAN (PAW, 480 eV). A barrier joins r²SCAN's Fermi level to the bulk's HSE06 band edges through the electrostatic potential in that middle, with spin–orbit coupling in the valence edge. It and the interface energy are means of the cell's two interfaces. The interface energy is against the bulk semiconductor and the strained contact, whose strain energy is the learned potential's, at the chemical potentials given, which are in the middle of any range that is left free, and against the pure element for any added atoms. That with no reservoir has each cell at the potentials that favour it least, of those that the two crystals allow. A relaxation has settled once its forces are under 0.12 eV/Å and the next step promises under 0.03 eV, or once they are under 0.35 eV/Å and two steps have gained under 0.03 eV.", "check_against_measurements": {"summary": "This method failed its comparison with measurements on such contacts. Against published electron barriers of 13 contacts on GaN and AlN, it was 1.16 eV off (root mean square), though studies of n-type and p-type layers differ by more than that among themselves. Within one study, the difference between two contacts was 1.00 eV off, which is worse than the 0.42 eV of predicting none. AlGaN₂, BN, most compounds and interface energies are unchecked. That comparison came before the search was made to favour stoichiometric faces, and a rerun of most of its cases was still worse than predicting none. The calculated gaps of GaN and AlN are 3.15 and 5.61 eV, against a measured 3.43 (Liu et al., MRS Proceedings) and 6.02 (Physical Review B 82, 075208, 2010). So these values are this method's, and aren't known to be a real contact's.", "properties": {}}, "notes": ["every interface is clean and at 0 K; the search lets the outer 3 to 4 Å of each crystal mix, which for a reactive metal can take up most or all of the contact, as that may be only 11 Å thick", "the search is short and can miss the lowest arrangement, and the barriers have no image lowering or band bending", "the k-mesh is shifted to leave out the zone's centre, so states at a band's very edge aren't sampled; a negative barrier means that the Fermi level lies in the band, and its size is rough", "VASP supplied the band edges' small steps from the k-mesh to the true extrema, and the spin–orbit shift", "in choosing the cells, any more or less N than a stoichiometric face has was priced at whichever end of the semiconductor's range of chemical potentials favours it least"], "caution": "Some of these results are doubtful; see the notes after them.", "electron_barrier_eV": 3.02, "hole_barrier_eV": 2.59, "hse06_band_gap_eV": 5.61, "interface_energy_J_per_m2": -2.48, "interface_energy_with_no_reservoir_J_per_m2": 0.35, "values_are": "means over the cells", "cells_without_a_result": 0, "barrier_standard_error_eV": 0.71, "barrier_standard_error_is": "from the difference between a cell's two interfaces", "chemical_potentials_against_the_elements_eV": {"Al": -1.63, "N": -1.63, "Re": -3.53, "O": -1.18}, "cells": [{"contact_face": "(111)", "contact_strains_percent": [1.6, -6.1], "area_angstrom2": 46.3, "formula": "Al59N54O37Re10", "electron_barrier_eV": 3.02, "hole_barrier_eV": 2.59, "interface_energy_J_per_m2": -2.48, "rough_electron_barriers_at_the_semiconductors_upper_and_lower_faces_from_the_field_in_its_middle_eV": [2.31, 3.73], "k_mesh": [6, 4, 1], "largest_force_eV_per_angstrom": 0.101, "relaxation_settled": true, "thickest_mixed_layer_angstrom": 3.1, "contact_atoms": 47, "contact_atoms_over_3.6_angstrom_from_the_semiconductors": 21, "structure_from_the_learned_potential": {"lattice_angstrom": [[0.0, 4.974, 0.0], [-9.318, 0.0, 0.0], [-3.521, -1.711, 38.706]], "species": ["O", "O", "O", "O", "O", "O", "Re", "Re", "Al", "O", "O", "O", "O", "O", "Al", "Al", "Al", "N", "O", "O", "N", "N", "N", "Al", "Al", "Al", "Al", "Al", "Al", "N", "N", "N", "N", "N", "N", "Al", "Al", "Al", "Al", "N", "Al", "N", "Al", "N", "Al", "N", "Al", "N", "Al", "N", "Al", "N", "Al", "N", "Al", "N", "Al", "N", "Al", "N", "Al", "N", "Al", "N", "Al", "N", "Al", "N", "Al", "N", "Al", "N", "Al", "N", "Al", "N", "Al", "N", "Al", "N", "Al", "N", "Al", "N", "Al", "N", "Al", "N", "Al", "N", "Al", "N", "Al", "N", "Al", "N", "Al", "N", "Al", "Al", "Al", "N", "N", "N", "Al", "N", "N", "N", "Al", "Al", "N", "Al", "Al", "Al", "N", "N", "Al", "N", "Al", "N", "Al", "N", "O", "O", "Al", "Al", "N", "Al", "O", "O", "Al", "O", "N", "O", "O", "Re", "Re", "O", "O", "O", "O", "O", "Re", "Re", "O", "O", "O", "O", "O", "O", "Re", "Re", "O", "O", "O", "O", "O", "O", "Re", "Re"], "cartesian_positions_angstrom": [[-0.677, 2.575, -15.796], [-3.217, 1.552, -15.308], [-5.796, 2.123, -15.354], [-1.137, 5.008, -15.147], [-5.164, 4.55, -15.218], [-7.678, 3.569, -14.74], [-0.234, 3.704, -14.339], [-4.548, 1.088, -14.18], [-6.056, 3.594, -13.905], [-1.13, 2.681, -13.322], [-4.935, 2.501, -13.088], [-3.371, 0.397, -12.992], [-9.062, 4.863, -12.962], [-6.038, 0.104, -12.946], [-3.124, 4.96, -11.231], [-9.29, 4.919, -11.215], [-6.198, 4.979, -11.177], [-3.105, 3.165, -11.03], [-6.28, 3.178, -10.918], [-9.277, 3.137, -10.882], [-1.515, 0.615, -10.412], [-7.76, 0.618, -10.353], [-4.685, 0.641, -10.337], [-1.583, 2.501, -10.325], [-4.636, 2.525, -10.321], [-7.77, 2.48, -10.2], [-1.553, 4.976, -8.564], [-4.659, 4.986, -8.533], [-7.763, 4.982, -8.503], [-1.543, 3.081, -8.504], [-4.679, 3.092, -8.498], [-7.764, 3.089, -8.454], [-3.1, 0.603, -7.652], [-0.007, 0.598, -7.64], [-6.212, 0.603, -7.625], [-3.108, 2.509, -7.636], [-0.014, 2.498, -7.6], [-6.202, 2.501, -7.594], [-6.21, 0.013, -5.826], [-6.211, 3.09, -5.81], [-3.104, 0.015, -5.843], [-3.107, 3.087, -5.831], [-0.003, 0.013, -5.833], [-0.001, 3.088, -5.816], [-7.765, 2.501, -4.931], [-7.765, 0.602, -4.931], [-4.659, 2.501, -4.931], [-4.659, 0.602, -4.931], [-1.553, 2.501, -4.931], [-1.553, 0.602, -4.931], [-4.659, 0.014, -3.138], [-4.659, 3.089, -3.138], [-1.553, 0.014, -3.138], [-1.553, 3.089, -3.138], [-7.765, 0.014, -3.138], [-7.765, 3.089, -3.138], [-6.212, 2.501, -2.242], [-6.212, 0.602, -2.242], [-3.106, 2.501, -2.242], [-3.106, 0.602, -2.242], [0.0, 2.501, -2.242], [0.0, 0.602, -2.242], [-3.106, 0.014, -0.448], [-3.106, 3.089, -0.448], [0.0, 0.014, -0.448], [0.0, 3.089, -0.448], [-6.212, 0.014, -0.448], [-6.212, 3.089, -0.448], [-4.659, 2.501, 0.448], [-4.659, 0.602, 0.448], [-1.553, 2.501, 0.448], [-1.553, 0.602, 0.448], [-7.765, 2.501, 0.448], [-7.765, 0.602, 0.448], [-1.553, 0.014, 2.242], [-1.553, 3.089, 2.242], [-7.765, 0.014, 2.242], [-7.765, 3.089, 2.242], [-4.659, 0.014, 2.242], [-4.659, 3.089, 2.242], [-3.106, 2.501, 3.138], [-3.106, 0.602, 3.138], [0.0, 2.501, 3.138], [0.0, 0.602, 3.138], [-6.212, 2.501, 3.138], [-6.212, 0.602, 3.138], [0.0, 0.014, 4.931], [0.0, 3.089, 4.931], [-6.212, 0.014, 4.931], [-6.212, 3.089, 4.931], [-3.106, 0.014, 4.931], [-3.106, 3.089, 4.931], [-1.547, 2.5, 5.816], [-1.55, 0.603, 5.834], [-7.764, 2.502, 5.824], [-7.765, 0.602, 5.838], [-4.665, 2.499, 5.821], [-4.663, 0.601, 5.836], [-7.763, 4.986, 7.621], [-1.54, 4.989, 7.618], [-4.672, 4.983, 7.621], [-1.531, 3.09, 7.615], [-4.68, 3.082, 7.628], [-7.76, 3.088, 7.63], [-3.098, 2.493, 8.453], [-3.107, 0.601, 8.496], [-6.226, 0.589, 8.554], [-9.302, 0.607, 8.546], [-9.302, 2.506, 8.521], [-6.23, 2.489, 8.533], [-3.093, 3.093, 10.224], [-3.111, 4.973, 10.271], [-6.234, 4.958, 10.341], [-9.286, 5.003, 10.332], [-9.282, 3.102, 10.34], [-6.239, 3.062, 10.382], [-4.61, 2.45, 11.065], [-4.679, 0.53, 11.165], [-1.562, 2.518, 11.122], [-1.552, 0.647, 11.163], [-7.783, 2.488, 11.298], [-7.746, 0.597, 11.35], [-1.656, 3.22, 12.741], [-4.264, 2.433, 12.807], [-1.494, 4.995, 12.877], [-4.646, 0.702, 13.026], [-7.855, 3.164, 13.144], [-7.724, 0.1, 13.177], [-3.108, 5.023, 13.676], [-0.078, 0.51, 13.795], [-3.109, 3.194, 13.92], [-6.129, 0.418, 14.006], [-8.473, 2.818, 14.2], [-4.615, 3.408, 14.941], [-2.05, 2.368, 15.12], [-0.242, 2.098, 15.37], [-5.372, 4.571, 16.034], [-4.583, 1.196, 16.526], [-7.026, 4.18, 16.536], [-9.068, 0.733, 16.474], [-0.139, 3.228, 16.834], [-4.54, 3.714, 17.374], [-8.554, 4.5, 17.886], [-3.924, 2.074, 18.129], [-7.82, 3.324, 19.088], [-3.251, 0.513, 18.88], [-7.49, 0.848, 18.622], [-2.458, 2.909, 18.803], [-0.677, 4.774, 18.988], [-5.329, 2.21, 19.18], [-6.987, 1.962, 20.09], [-2.243, 4.404, 20.06], [-6.083, 0.594, 20.941], [-1.282, 3.29, 21.274], [-6.348, 3.095, 21.43], [-1.78, 0.8, 21.212], [-8.557, 1.631, 21.007], [-3.842, 4.032, 21.022], [-5.287, 4.46, 22.146], [-0.628, 1.818, 22.158]]}, "structure_relaxed_in_r2scan": {"lattice_angstrom": [[0.0, 4.974, 0.0], [-9.318, 0.0, 0.0], [-3.616, -1.694, 38.787]], "species": ["O", "O", "O", "O", "O", "O", "Re", "Re", "Al", "O", "O", "O", "O", "O", "Al", "Al", "Al", "N", "O", "O", "N", "N", "N", "Al", "Al", "Al", "Al", "Al", "Al", "N", "N", "N", "N", "N", "N", "Al", "Al", "Al", "Al", "N", "Al", "N", "Al", "N", "Al", "N", "Al", "N", "Al", "N", "Al", "N", "Al", "N", "Al", "N", "Al", "N", "Al", "N", "Al", "N", "Al", "N", "Al", "N", "Al", "N", "Al", "N", "Al", "N", "Al", "N", "Al", "N", "Al", "N", "Al", "N", "Al", "N", "Al", "N", "Al", "N", "Al", "N", "Al", "N", "Al", "N", "Al", "N", "Al", "N", "Al", "N", "Al", "Al", "Al", "N", "N", "N", "Al", "N", "N", "N", "Al", "Al", "N", "Al", "Al", "Al", "N", "N", "Al", "N", "Al", "N", "Al", "N", "O", "O", "Al", "Al", "N", "Al", "O", "O", "Al", "O", "N", "O", "O", "Re", "Re", "O", "O", "O", "O", "O", "Re", "Re", "O", "O", "O", "O", "O", "O", "Re", "Re", "O", "O", "O", "O", "O", "O", "Re", "Re"], "cartesian_positions_angstrom": [[-0.751, 2.65, -15.865], [-3.259, 1.526, -15.35], [-5.831, 2.128, -15.356], [-1.163, 5.046, -15.126], [-5.187, 4.557, -15.223], [-7.69, 3.619, -14.806], [-0.237, 3.714, -14.38], [-4.554, 1.082, -14.191], [-6.077, 3.605, -13.922], [-1.002, 2.604, -13.36], [-4.934, 2.518, -13.13], [-3.375, 0.414, -12.996], [-9.068, 4.854, -12.965], [-6.045, 0.107, -12.949], [-3.122, 4.966, -11.237], [-9.295, 4.928, -11.226], [-6.196, 4.982, -11.184], [-3.101, 3.176, -11.038], [-6.276, 3.183, -10.916], [-9.279, 3.154, -10.866], [-1.516, 0.625, -10.405], [-7.759, 0.626, -10.352], [-4.684, 0.646, -10.334], [-1.589, 2.512, -10.326], [-4.623, 2.531, -10.327], [-7.77, 2.489, -10.207], [-1.554, 4.982, -8.568], [-4.656, 4.991, -8.536], [-7.763, 4.986, -8.509], [-1.542, 3.086, -8.497], [-4.677, 3.096, -8.496], [-7.762, 3.091, -8.454], [-3.099, 0.607, -7.648], [-0.004, 0.601, -7.638], [-6.212, 0.605, -7.623], [-3.107, 2.513, -7.635], [-0.014, 2.502, -7.601], [-6.199, 2.504, -7.596], [-6.211, 0.013, -5.83], [-6.212, 3.091, -5.807], [-3.104, 0.016, -5.846], [-3.107, 3.089, -5.825], [-0.003, 0.014, -5.837], [-0.0, 3.09, -5.811], [-7.765, 2.501, -4.931], [-7.765, 0.602, -4.931], [-4.659, 2.501, -4.931], [-4.659, 0.602, -4.931], [-1.553, 2.501, -4.931], [-1.553, 0.602, -4.931], [-4.659, 0.014, -3.138], [-4.659, 3.089, -3.138], [-1.553, 0.014, -3.138], [-1.553, 3.089, -3.138], [-7.765, 0.014, -3.138], [-7.765, 3.089, -3.138], [-6.212, 2.501, -2.242], [-6.212, 0.602, -2.242], [-3.106, 2.501, -2.242], [-3.106, 0.602, -2.242], [0.0, 2.501, -2.242], [0.0, 0.602, -2.242], [-3.106, 0.014, -0.448], [-3.106, 3.089, -0.448], [0.0, 0.014, -0.448], [0.0, 3.089, -0.448], [-6.212, 0.014, -0.448], [-6.212, 3.089, -0.448], [-4.659, 2.501, 0.448], [-4.659, 0.602, 0.448], [-1.553, 2.501, 0.448], [-1.553, 0.602, 0.448], [-7.765, 2.501, 0.448], [-7.765, 0.602, 0.448], [-1.553, 0.014, 2.242], [-1.553, 3.089, 2.242], [-7.765, 0.014, 2.242], [-7.765, 3.089, 2.242], [-4.659, 0.014, 2.242], [-4.659, 3.089, 2.242], [-3.106, 2.501, 3.138], [-3.106, 0.602, 3.138], [0.0, 2.501, 3.138], [0.0, 0.602, 3.138], [-6.212, 2.501, 3.138], [-6.212, 0.602, 3.138], [0.0, 0.014, 4.931], [0.0, 3.089, 4.931], [-6.212, 0.014, 4.931], [-6.212, 3.089, 4.931], [-3.106, 0.014, 4.931], [-3.106, 3.089, 4.931], [-1.547, 2.5, 5.817], [-1.55, 0.603, 5.834], [-7.763, 2.501, 5.827], [-7.764, 0.601, 5.838], [-4.666, 2.5, 5.825], [-4.662, 0.6, 5.838], [-7.762, 4.986, 7.627], [-1.542, 4.99, 7.623], [-4.671, 4.984, 7.629], [-1.533, 3.09, 7.612], [-4.681, 3.083, 7.628], [-7.758, 3.088, 7.629], [-3.099, 2.496, 8.461], [-3.106, 0.603, 8.501], [-6.224, 0.59, 8.556], [-9.304, 0.605, 8.542], [-9.304, 2.506, 8.524], [-6.229, 2.491, 8.546], [-3.094, 3.097, 10.224], [-3.109, 4.981, 10.29], [-6.233, 4.963, 10.357], [-9.284, 5.003, 10.34], [-9.285, 3.103, 10.324], [-6.236, 3.066, 10.384], [-4.608, 2.46, 11.087], [-4.674, 0.544, 11.174], [-1.558, 2.528, 11.135], [-1.549, 0.656, 11.164], [-7.789, 2.489, 11.317], [-7.748, 0.597, 11.332], [-1.665, 3.253, 12.726], [-4.241, 2.444, 12.815], [-1.483, 5.017, 12.904], [-4.643, 0.719, 13.057], [-7.885, 3.167, 13.118], [-7.727, 0.089, 13.178], [-3.098, 5.047, 13.683], [-0.056, 0.537, 13.79], [-3.093, 3.213, 13.946], [-6.14, 0.421, 13.975], [-8.552, 2.847, 14.178], [-4.61, 3.432, 14.953], [-1.991, 2.436, 15.12], [-0.194, 2.055, 15.411], [-5.367, 4.567, 16.07], [-4.508, 1.173, 16.481], [-7.057, 4.4, 16.623], [-9.401, 0.556, 16.477], [0.067, 3.036, 16.924], [-4.607, 3.634, 17.412], [-8.609, 4.513, 17.924], [-3.991, 2.019, 18.171], [-7.763, 3.443, 19.196], [-3.313, 0.442, 18.882], [-7.777, 0.976, 18.688], [-2.559, 2.819, 18.933], [-0.763, 4.62, 19.025], [-5.407, 2.097, 19.195], [-7.081, 1.993, 20.144], [-2.329, 4.368, 20.104], [-6.251, 0.545, 20.965], [-1.387, 3.28, 21.364], [-6.339, 3.052, 21.47], [-1.831, 0.786, 21.232], [-8.632, 1.706, 21.097], [-3.919, 4.095, 21.085], [-5.388, 4.49, 22.203], [-0.728, 1.812, 22.215]]}}], "notes_on_the_results": {"notes": ["in its cell the two crystals have mixed, so the interface isn't abrupt: the barrier there is that of the mixed layer found, and not of the contact's own crystal and face, and the interface energy includes the heat of that reaction, as far as this thin cell and short search let it go", "the search could add or remove atoms at the chemical potentials given, as if from a reservoir, and the interface energy includes what that gained; had the two crystals been their only source, with pure elements left over, the same cells would give 0.35 J/m², or less if those elements reacted in turn"]}, "run_times": ["structure search with the learned potential PET-MAD (160 atoms): 684 s on 16 vCPUs (Intel Xeon).", "r²SCAN relaxation in our DFT code (160 atoms): 997 s on 16 vCPUs (Intel Xeon).", "r²SCAN single point in our DFT code (160 atoms): 551 s on 16 vCPUs (AMD EPYC)."]}